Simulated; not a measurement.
{"material": "amorphous Sb₂₁S₇₉", "nominal_atomic_percent": {"S": 79.0, "Sb": 21.0}, "how_its_cells_were_made": "A learned potential (a NEP) cooled 6 melts of about 100 atoms (starting temperature 1200 K) at 0.7 K/ps, under 0.3 GPa, and another, PET-MAD, annealed them. VASP, in r²SCAN+rVV10 without spin, then relaxed each glass's atoms and volume at 0 K. The melts were cooled under a load, which was chosen to bring six trial glasses near their measured densities. So fast a quench leaves more disorder than a real glass has, and the composition may really crystallise or unmix.", "cells": 6, "density": {"method": "The volume that VASP's r²SCAN+rVV10 gave after the learned potential's quench.", "known_error": "It was about 4% under the measured density in 32 chalcogenide glasses and films.", "g_per_cm3": 3.12}, "thermal_conductivity": {"method": "Calculated by the harmonic theory of Allen and Feldman, in r²SCAN+rVV10 without spin, by our plane-wave PAW DFT code. That relaxed each cell's atoms again at its volume, to 0.003 eV/Å, and found its force constants by perturbation theory, at 300 eV and Γ. They were interpolated to 4×4×4 wavevectors, with the long-ranged forces of the Born charges. Those forces are left out in cells 1, 2, 3, 4 and 6, where the filled and empty levels at that k-point, which may be a defect's, lie within 0.5 eV, and the levels there are smeared by 0.05 eV. A mode's diffusivity sums its couplings to the others by the heat flux, and we gave that sum's delta function a Gaussian's standard deviation of 0.51 to 0.56 meV, which is four spacings of the lower half of the modes. The modes have Bose–Einstein statistics, and the structure is frozen at every temperature. Anharmonicity, the long free paths of sound waves, any electrons' heat and a film's interfaces are left out.", "known_error": "It usually reads low, and it failed its check on changes. For about 35 chalcogenide glasses and films at room temperature, it gave a median of about 0.75 of the measured value, and 0.6 to 1.15 for eight in ten. Most bulk selenides read about 0.7, as did Ge₂Sb₂Te₅, the best-measured film, while one laboratory's films and two Te-rich glasses mostly read high. It followed the changes among bulk Ge–Ga–Se glasses, but among like tellurides it did worse than assuming none. Other temperatures are unchecked, and many such glasses soften or crystallise below 600 K.", "numerical_tests": "In tests on about ten chalcogenide cells, another k-point moved the value at 300 K by up to 4%, and the recommended 500 eV by about 1% at most. Leaving out the Born charges' forces lowered it by 2 to 6%. VASP's force constants, with our own sum, gave 7% more in one cell. Twice the atoms moved GeSe₂'s by −1 ± 3%.", "cautions": ["Some of these results are doubtful; see the notes after them."], "at_300_k_w_per_m_k": 0.162, "its_standard_error_over_the_cells": 0.002, "by_cell_at_300_k_w_per_m_k": {"1": 0.161, "2": 0.163, "3": 0.161, "4": 0.157, "5": 0.173, "6": 0.16}, "thermal_diffusivity_at_300_k_mm2_per_s": 0.118, "by_temperature_w_per_m_k": {"100 K": 0.141, "150 K": 0.153, "200 K": 0.158, "250 K": 0.161, "300 K": 0.162, "400 K": 0.164, "500 K": 0.165, "600 K": 0.165}, "notes_on_the_results": {"cautions": ["In cells 1, 2, 3, 4 and 6, some interpolated modes away from Γ are imaginary, and are left out."]}}, "minimum_thermal_conductivity": {"method": "Cahill and Pohl's formula, for comparison, with the speeds of sound from Voigt's averages of VASP's r²SCAN+rVV10 elastic constants. For those a learned potential proposed how the ions follow a strain.", "known_error": "It reads high. For about 35 chalcogenides, the value at 300 K was a median 1.3 times the measured one, and 1.1 to 2.1 for eight in ten. Such cells' Young's moduli average about 14% under the measured ones, so the speeds are probably a little low.", "longitudinal_and_transverse_speeds_km_per_s": [2.52, 1.36], "at_300_k_w_per_m_k": 0.32, "at_high_temperature_w_per_m_k": 0.32}, "thermodynamics": {"method": "Our harmonic sums over the same r²SCAN+rVV10 modes of our DFT code, at constant volume.", "known_error": "They weren't checked against measurements. They leave out anharmonicity, expansion, the glass transition and the configurational entropy.", "heat_capacity_j_per_g_k": {"100 K": 0.281, "150 K": 0.354, "200 K": 0.397, "250 K": 0.424, "300 K": 0.442, "400 K": 0.461, "500 K": 0.471, "600 K": 0.476}, "vibrational_entropy_at_300_k_j_per_k_and_mole_of_atoms": 34.7, "zero_point_energy_mev_per_atom": 37.4}, "vibrations": {"method": "Our sums over the same harmonic r²SCAN+rVV10 modes and Allen–Feldman diffusivities of our DFT code, with the cells pooled. A participation ratio is 1 where all atoms share a mode's energy equally.", "known_error": "They weren't checked against measurements. In four cells of various glasses, VASP's wavenumbers agreed within about 5 cm⁻¹ (root mean square). So small a cell describes the lowest band poorly, and overstates a localised mode's participation ratio.", "columns": ["per cent of the modes", "their mean diffusivity in mm²/s", "per cent of the conductivity at 300 K", "their mean participation ratio at Γ", "per cent of the infrared intensity at Γ, by the Born charges of cell 5"], "by_wavenumber_per_cm": {"0 to 50": [11.8, 0.353, 39.1, 0.36, 1.9], "50 to 100": [19.3, 0.182, 32.6, 0.4, 9.7], "100 to 150": [15.6, 0.107, 15.3, 0.33, 10.4], "150 to 200": [10.1, 0.055, 4.9, 0.18, 13.6], "200 to 250": [8.2, 0.035, 2.4, 0.12, 17.9], "250 to 300": [11.0, 0.039, 3.5, 0.13, 24.4], "300 to 350": [8.7, 0.028, 1.9, 0.09, 11.2], "350 to 400": [2.9, 0.004, 0.1, 0.04, 2.2], "400 to 450": [3.6, 0.002, 0.1, 0.04, 3.4], "450 to 500": [6.2, 0.003, 0.1, 0.04, 4.6], "500 to 550": [2.3, 0.003, 0.0, 0.03, 0.7], "550 to 600": [0.2, 0.002, 0.0, 0.03, 0.0], "600 to 650": [0.1, 0.0, 0.0, 0.02, 0.0]}}, "run_times": ["r²SCAN+rVV10 relaxation, perturbation theory and Allen–Feldman sums in our DFT code, 5 runs (97 to 104 atoms): 477 to 626 s each on 16 vCPUs (AMD EPYC).", "r²SCAN+rVV10 relaxation, perturbation theory with a field and Allen–Feldman sums in our DFT code (103 atoms): 598 s on 16 vCPUs (AMD EPYC)."]}